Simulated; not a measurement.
{"formula": "SrScMgPt2", "space_group": "I-4m2", "property": "Bader charges", "method": {"name": "r²SCAN, with Bader's analysis of the density", "program": "our DFT code", "known_error": "In our tests on over 100 crystals, our DFT code's and VASP's mean charges of an element differed by 0.01 e in the median, and by about 0.3 e at most, in perchlorates, where our DFT code's match a calculation with all the electrons."}, "notes": ["A Bader charge is not an oxidation state: in a salt it's usually smaller, and in an alloy it also counts how the atoms share the space.", "Our own script averages the atoms' charges, and gives any maximum of the density on a bond between two like atoms of a non-metal or metalloid to those atoms.", "Electrons between the atoms, as in an electride, count as an atom's unless the density has a maximum there.", "The values leave out spin–orbit coupling."], "structure": {"cell": {"a": 4.349, "c": 11.832}, "sites": [["Sr", "2a", 0, 0, 0], ["Sc", "2c", 0, 0.5, 0.25], ["Mg", "2d", 0, 0.5, 0.75], ["Pt", "4e", 0, 0, 0.3861]], "relaxed_in": "r²SCAN", "starting_structure": "a calculated one from the Open Quantum Materials Database"}, "values": {"mean_charges_e": {"Sr": 1.39, "Sc": 1.52, "Mg": 1.5, "Pt": -2.2}, "mean_basin_volumes_Å3": {"Sr": 19.3, "Sc": 12.2, "Mg": 6.7, "Pt": 36.8}}, "ground_state": {"method": "r²SCAN", "program": "our DFT code", "energy_above_hull_meV_per_atom": 29, "magnetic_order": "none"}, "run_times": {"this_property": ["Our DFT code, r²SCAN single point with Bader charges (5 atoms, 864 k-points): 18 s on 4 vCPUs (AMD EPYC)."]}}